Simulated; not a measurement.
{"material": "amorphous As₄₇Ge₁₃Se₄₀", "family": "selector and phase-change alloys", "design": {"base": "As", "second": "Ge", "second_percent": 13, "third": "Se", "third_percent": 40, "fourth": null, "fourth_percent": 0}, "nominal_atomic_percent": {"As": 47.0, "Ge": 13.0, "Se": 40.0}, "method": "A learned potential (a NEP) cooled 6 melts of about 100 atoms (starting temperature 1200 K) at 0.7 K/ps, under 0.3 GPa, and another, PET-MAD, annealed them. r²SCAN+rVV10 then relaxed each glass's atoms and volume at 0 K. The melts were cooled under a load, which was chosen to bring six trial glasses near their measured densities. So fast a quench leaves more disorder than a real glass has, and the composition may really crystallise or unmix. VASP then calculated the cells in r²SCAN+rVV10 at one k-point, without spin. A learned potential proposes how the ions follow a strain or a field, and directions in which it slides are pinned. That can leave one cell's modulus a fifth too high. The moduli are Voigt's averages, an upper bound. Neighbours are counted within 0.4 Å of the sum of their covalent radii but not across four-membered rings, and their means are over the atoms. The mean bond length averages each kind of bond's median. The formation energy is from the elements' crystals and molecules, with no correction. The electrons' responses are plain r²SCAN's. The spectrum is of independent electrons on a finer mesh, with the empty bands raised by HSE06's shift. Tauc's line is fitted where α is 100,000 to 400,000 per cm. The index is at 1550 nm, from that spectrum alone. The index leaves out the defects' absorption, below the Tauc gap or under 0.25 eV in r²SCAN. A nearly gapless cell's index can be a fifth from the others'.", "check_against_measurements": {"summary": "Against measurements on chalcogenide films and glasses, this method's mean error, and its root-mean-square error in a change, were: density 3% low and 4% (32 cases, and 1 with no value); Young's modulus 14% low and 20% (32 cases); index 7% high and 11% (18 cases); dielectric constant κ 4% high and 24% (8 cases, and 2 with no value); Tauc gap 22% low and 29% (27 cases). Over amorphous materials of all sorts, they were 1% high and 2% for 50 bond lengths, and 1% high and 13% for 53 coordination numbers. Between like materials the Tauc gap did no better than predicting no change. There were too few cases to judge dielectric constant κ. No formation energy or thermal conductivity was compared.", "properties": {"density": {"bar": "met", "least_change_taken_as_resolved": "10%"}, "Young's modulus": {"bar": "missed, with an error in a change of 20%, against a bar of 13% and 44% for predicting no change", "least_change_taken_as_resolved": "22%"}, "refractive index": {"bar": "missed, with an error in a change of 11%, against a bar of 3.5% and 22% for predicting no change", "least_change_taken_as_resolved": "13%"}, "mean bond length": {"bar": "missed, with an error in a change of 2.7% among films, against a bar of 2% and 22% for predicting no change", "least_change_taken_as_resolved": "4%"}, "mean coordination number": {"bar": "missed, with an error in a change of 13% (15% among films), against a bar of 10% and 69% for predicting no change", "least_change_taken_as_resolved": "17%"}}, "failed": {"Tauc gap, between like materials": "an error in a change of 29%, against a bar of 9% and 24% for predicting no change"}}, "remarks": ["Tauc's line is fitted to the cells' mean r²SCAN spectrum of independent electrons, raised by that much, where α is 100,000 to 400,000 cm⁻¹."], "density_g_per_cm3": {"mean": 4.481, "standard_error": 0.041, "cells": 6}, "youngs_modulus_gpa": {"mean": 19.914, "standard_error": 1.298, "cells": 6}, "refractive_index": {"mean": 3.078, "standard_error": 0.06, "cells": 4}, "static_dielectric_constant": {"mean": 11.927, "standard_error": 1.102, "cells": 3}, "tauc_gap_ev": {"mean": 1.219, "standard_error": 0.08, "cells": 4}, "mean_coordination": {"mean": 2.727, "standard_error": 0.007, "cells": 6}, "mean_bond_length_angstrom": {"mean": 2.442, "standard_error": 0.002, "cells": 6}, "formation_energy_ev_per_atom": {"mean": -0.026, "standard_error": 0.006, "cells": 6}, "neighbours": {"As": {"As": {"number": 1.809, "median_distance_angstrom": 2.497}, "Ge": {"number": 0.284, "median_distance_angstrom": 2.482}, "Se": {"number": 0.915, "median_distance_angstrom": 2.419}}, "Ge": {"As": {"number": 1.026, "median_distance_angstrom": 2.482}, "Se": {"number": 2.885, "median_distance_angstrom": 2.391}}, "Se": {"As": {"number": 1.075, "median_distance_angstrom": 2.419}, "Ge": {"number": 0.938, "median_distance_angstrom": 2.391}}}, "spectrum": {"note": "Near and below the gap it includes the defect states that so fast a quench leaves.", "photon_energy_ev": [0.2, 0.7, 1.2, 1.7, 2.2, 2.7, 3.2, 3.7, 4.2], "epsilon_2": [0.0, 1.709, 0.934, 2.167, 4.754, 7.121, 8.787, 9.704, 10.511]}, "notes_on_the_results": {"remarks": ["Cell 2 gave no response to a field. Its gap in r²SCAN is under 0.25 eV, which is too narrow for a finite field.", "HSE06's highest filled and lowest empty levels at Γ, which may be a defect's, lie 0.93, 0.24, 1.14, 0.84 eV apart in the cells. It puts the six levels on each side of the gap 0.42 eV further apart, on average, than r²SCAN does.", "The cells' own indices are 3.239, 3.085, 3.008, 2.971, and those cells' mean density is 4.446 g/cm³."]}, "run_times": ["melt and quench on a learned NEP in LAMMPS, and an anneal on PET-MAD-S 1.6, 6 runs (98 to 102 atoms): 1,071 to 1,461 s each on 4 vCPUs (AMD EPYC).", "r²SCAN+rVV10 relaxation in VASP, 6 runs (98 to 102 atoms): 463 to 906 s each on 16 vCPUs (AMD EPYC, Intel Xeon).", "r²SCAN response to a field in VASP, 3 runs (98 to 102 atoms): 1,564 to 6,024 s each on 16 vCPUs (AMD EPYC, Intel Xeon).", "r²SCAN+rVV10 force constants in VASP, 3 runs (98 to 102 atoms): 571 to 802 s each on 16 vCPUs (AMD EPYC).", "r²SCAN+rVV10 elastic constants in VASP, 6 runs (98 to 102 atoms): 562 to 952 s each on 16 vCPUs (AMD EPYC, Intel Xeon).", "HSE06 levels in VASP, 4 runs (98 to 102 atoms): 126 to 1,479 s each on 16 vCPUs (AMD EPYC, Intel Xeon).", "r²SCAN optical spectrum in VASP, 4 runs (98 to 102 atoms): 394 to 680 s each on 16 vCPUs (AMD EPYC, Intel Xeon).", "r²SCAN response to a field in VASP, with no result: 67 s on 16 vCPUs (Intel Xeon)."]}